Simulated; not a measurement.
{"formula": "Sc6Ga2CO", "space_group": "P4/mmm", "property": "Bader charges", "method": {"name": "r²SCAN, with Bader's analysis of the density", "program": "our DFT code", "known_error": "In our tests on over 100 crystals, our DFT code's and VASP's mean charges of an element differed by 0.01 e in the median, and by about 0.3 e at most, in perchlorates, where our DFT code's match a calculation with all the electrons."}, "notes": ["Sites are numbered by element in the order of the structure's list, and are given only where an element's atoms differ by 0.05 e or more.", "A Bader charge is not an oxidation state: in a salt it's usually smaller, and in an alloy it also counts how the atoms share the space.", "Our own script averages the atoms' charges, and gives any maximum of the density on a bond between two like atoms of a non-metal or metalloid to those atoms.", "Electrons between the atoms, as in an electride, count as an atom's unless the density has a maximum there."], "values": {"mean_charges_e": {"Sc": 1.45, "Ga": -2.34, "C": -2.41, "O": -1.6}, "charges_of_unlike_sites_e": {"Sc1": 1.37, "Sc2": 1.52, "Sc3": 1.45}, "mean_basin_volumes_Å3": {"Sc": 12.0, "Ga": 34.9, "C": 16.8, "O": 12.1}}, "structure": {"cell": {"a": 4.404, "c": 8.801}, "sites": [["Sc", "2e", 0, 0.5, 0.5], ["Sc", "2f", 0, 0.5, 0], ["Sc", "2g", 0, 0, 0.2495], ["Ga", "2h", 0.5, 0.5, 0.2555], ["C", "1a", 0, 0, 0], ["O", "1b", 0, 0, 0.5]], "relaxed_in": "r²SCAN", "starting_structure": "a calculated one from the Alexandria database"}, "ground_state": {"method": "r²SCAN", "program": "our DFT code", "energy_above_hull_meV_per_atom": 23, "magnetic_order": "none"}, "notes_on_the_results": {"notes": ["The remaining notes are on the crystal's structure and ground state.", "The crystal lies 23 meV per atom above another structure of this formula, one built by analogy with a form of Sc₆Al₂CO, in space group Fm-3m."]}, "run_times": {"this_property": ["Our DFT code, r²SCAN single point with Bader charges (10 atoms, 512 k-points): 20 s on 4 vCPUs (AMD EPYC)."]}}